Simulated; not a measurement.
{"formula": "Zr3N4", "space_group": "I-43d", "property": "Pockels effect", "method": {"name": "r²SCAN perturbation theory for χ⁽²⁾, the Raman tensors, the Born charges and the vibrations at Γ, in a clamped cell at 0 K and at low optical frequency", "program": "The DFT code, with our own scripts for combining those by Veithen, Gonze and Ghosez's formula", "known_error": "In our tests on three crystals whose gaps in r²SCAN are under 1.5 eV, CdSe's r was 0.9 times the measured one, GaAs's 1.4 times, and CuCl's had the wrong sign."}, "notes": ["r is in Voigt's notation, with x, y and z along a, b and c. Symmetry gives the entries that aren't listed, and all change sign in the inverted crystal.", "Each largest value is over all polarisations of the light and directions of the field. The field's sense, which isn't given, is the one that makes r positive, and its parts' signs follow that.", "A field E changes the refractive index n by −n³rE/2.", "A direction in square brackets is a lattice vector's.", "The remaining notes are on the crystal's structure and ground state.", "The measured crystal that matches it was made under high pressure, and may be only metastable at normal pressure.", "A real form can lie above another if it is made at high pressure or temperature. DFT can also misrank two forms, as r²SCAN puts rutile above anatase, and hcp Co above bcc."], "caution": "The crystal's structure or ground state is in some doubt; see the notes after the results.", "structure": {"cell": {"a": 6.777}, "sites": [["Zr", "12a", 0.375, 0, 0.25], ["N", "16c", 0.0645, 0.0645, 0.0645]], "relaxed_in": "r²SCAN", "starting_structure": "a measured one from the Crystallography Open Database"}, "values": {"largest_r_pm_per_V": 1.39, "largest_n3r_pm_per_V": 52.6, "largest_n3r_over_the_permittivity_along_the_field_pm_per_V": 1.19, "of_the_largest_r": {"light_polarised": "along [111]", "field": "along [111]", "electrons_part_pm_per_V": -0.15, "ions_part_pm_per_V": 1.55, "clamped_permittivity_along_the_field": 44.1, "vibrations_that_give_most": [{"frequency_cm-1": 344, "part_pm_per_V": 1.12, "kinetic_energy": "54% on Zr and 46% on N"}, {"frequency_cm-1": 256, "part_pm_per_V": 0.92, "kinetic_energy": "50% on N and 50% on Zr"}, {"frequency_cm-1": 394, "part_pm_per_V": -0.48, "kinetic_energy": "92% on N"}]}, "r_pm_per_V": {"r41": 1.21}, "electrons_parts_pm_per_V": {"r41": -0.13}, "ions_parts_pm_per_V": {"r41": 1.34}, "refractive_index": 3.354}, "measured": ["Measured on Zr3N4 (phase not stated): refractive index 3.2."], "ground_state": {"method": "r²SCAN", "program": "dft", "energy_above_hull_meV_per_atom": 61, "magnetic_order": "none"}, "notes_on_the_results": {"notes": ["The electrons' response keeps r²SCAN's own gap, which is about 1.0 eV on its k-mesh, though a mesh can miss the band edges. The cell is clamped, as above its acoustic resonances, so the part that a piezoelectric strain adds is left out.", "The product n³r is largest for about the same light and field as r.", "The ratio of n³r to the clamped permittivity along the field is largest for about the same light and field as r.", "The remaining notes are on the crystal's structure and ground state.", "The crystal lies 61 meV per atom above another structure of this formula, one from the Materials Project in space group Pnma.", "At its size, the gap in r²SCAN is typically 20 to 40% too narrow, by our tests, and can be under half the real one."]}, "run_times": {"this_property": ["r²SCAN DFPT Raman tensors and χ⁽²⁾ with their ground state (14 atoms, 4×4×4 k-mesh, 6×6×6 k-mesh for the field's response in a reduced basis): 2.4 min on 16 vCPUs (AMD EPYC).", "r²SCAN DFPT Γ-point phonons, permittivity and Born charges with their ground state (14 atoms, 6×6×6 k-mesh, 6×6×6 k-mesh for the field's response in a reduced basis): 3.6 min on 16 vCPUs (AMD EPYC).", "Together these used 96 vCPU-minutes."]}}